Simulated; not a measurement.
{"formula": "CoC4O4·4H2O", "space_group": "C2/c", "property": "dielectric response", "method": {"name": "r²SCAN+U+rVV10 (U = 2.3 eV on Co) finite displacements for the vibrations and the Born charges, by forces and Berry phases, and HSE06 perturbation theory for the electronic permittivity, at 0 K, in its magnetic order", "program": "dft", "known_error": "In our tests of this method on magnetic insulators in which HSE06 gave a value, most of them with a U, the electronic permittivity was typically 5% from the measured one (12 crystals, whose mean errors reached 10%), and the static one typically 7% (15, many measured at room temperature, whose mean errors reached 21%), but no tested crystal was molecular or hydrogen-bonded or was made of layers or chains."}, "notes": ["Perturbation theory here doesn't take r²SCAN with spin, so the electronic permittivity is HSE06's, on the same structure.", "Harmonic stretches of bonds to H lie several per cent above the real ones.", "Any group that turns in the real crystal, and would add to the static permittivity, is held here in one orientation.", "The indices and the reflectance, at normal incidence, hold well below the gap and above the vibrations, and the polarisability is by Clausius and Mossotti's relation. A single permittivity is a mean over directions, and the single index and the reflectance follow from the mean electronic permittivity. The principal indices are listed lowest first, and the birefringence is their spread.", "Tensors have x along a and y in the plane of a and b, and a Born tensor is that of the atom at its site's listed position, with a row for each direction of the field. An element's sites are numbered in the structure's order.", "The listed frequencies are harmonic, at Γ and transverse, with each degenerate set given once. Stability away from Γ wasn't calculated.", "The remaining notes are on the crystal's structure and ground state.", "In our tests on oxides, the gap in r²SCAN with a U missed measured ones by 0.5 eV on average, and was about as often too wide as too narrow.", "r²SCAN+U+rVV10 can choose the wrong magnetic order, or give one to a crystal that really has none."], "caution": "The crystal's structure or ground state is in some doubt; see the notes after the results.", "values": {"static_permittivity": 6.21, "electronic_permittivity": 2.63, "ionic_permittivity": 3.59, "refractive_index": 1.62, "principal_refractive_indices": [1.465, 1.653, 1.731], "birefringence": 0.266, "reflectance_below_the_gap": 0.056, "electronic_polarisability_Å3_per_formula_unit": 16.0, "static_permittivity_tensor": [[9.28, 0, 0.06], [0, 5.65, 0], [0.06, 0, 3.71]], "electronic_permittivity_tensor": [[2.73, 0, -0.02], [0, 3.0, 0], [-0.02, 0, 2.15]], "born_charges_e": [{"site": "Co", "mean": 2.15, "tensor": [[1.93, -0.36, 0.02], [-0.68, 2.4, -0.17], [0, -0.06, 2.11]]}, {"site": "H1", "mean": 0.67, "tensor": [[0.69, -0.28, 0.19], [-0.53, 0.9, -0.32], [0.2, -0.27, 0.44]]}, {"site": "H2", "mean": 0.52, "tensor": [[0.57, -0.15, 0.11], [-0.09, 0.4, -0.14], [0.01, -0.04, 0.58]]}, {"site": "H3", "mean": 0.65, "tensor": [[0.74, -0.64, -0.16], [-0.34, 0.87, 0.25], [-0.09, 0.23, 0.36]]}, {"site": "H4", "mean": 0.66, "tensor": [[0.56, -0.55, -0.26], [-0.3, 0.97, 0.32], [-0.16, 0.29, 0.44]]}, {"site": "C1", "mean": 0.86, "tensor": [[-0.61, -0.94, -0.03], [-0.73, 3.03, 0.02], [-0.05, 0.2, 0.15]]}, {"site": "C2", "mean": 0.72, "tensor": [[2.66, -0.87, 0.04], [-0.9, -0.66, 0], [-0.06, 0.09, 0.15]]}, {"site": "O1", "mean": -1.49, "tensor": [[-0.9, 0.66, -0.09], [0.51, -3.05, -0.12], [-0.07, -0.25, -0.51]]}, {"site": "O2", "mean": -1.04, "tensor": [[-1.13, 0.29, 0.09], [0.04, -1.18, 0.04], [0.12, -0.02, -0.81]]}, {"site": "O3", "mean": -1.15, "tensor": [[-0.97, 0.45, 0.01], [0.5, -1.35, 0], [-0.02, -0.09, -1.14]]}, {"site": "O4", "mean": -1.47, "tensor": [[-2.56, 0.49, 0.08], [0.5, -1.13, 0.01], [0.1, 0.01, -0.7]]}], "infrared_active_frequencies_cm-1": [62, 62, 89, 94, 102, 123, 136, 146, 147, 153, 157, 193, 203, 204, 224, 237, 244, 244, 260, 264, 294, 319, 336, 371, 399, 411, 421, 422, 435, 437, 509, 541, 613, 620, 692, 698, 746, 754, 787, 795, 798, 898, 898, 1099, 1100, 1123, 1124, 1501, 1523, 1535, 1559, 1644, 1658, 1667, 1676, 3244, 3261, 3435, 3440, 3478, 3478, 3678, 3682], "permittivity_that_each_adds": [0.02, 1.21, 0.01, 0.03, 0.18, 0.01, 0.09, 0.01, 0.0, 0.03, 0.07, 0.0, 0.09, 0.01, 0.14, 0.04, 0.0, 0.1, 0.28, 0.04, 0.0, 0.21, 0.02, 0.06, 0.0, 0.03, 0.04, 0.04, 0.01, 0.0, 0.02, 0.17, 0.01, 0.07, 0.09, 0.05, 0.0, 0.01, 0.01, 0.0, 0.0, 0.09, 0.01, 0.0, 0.0, 0.0, 0.0, 0.0, 0.02, 0.07, 0.11, 0.0, 0.0, 0.01, 0.0, 0.01, 0.02, 0.01, 0.0, 0.02, 0.03, 0.0, 0.0], "other_optical_frequencies_cm-1": [81, 97, 108, 114, 117, 135, 158, 166, 178, 188, 211, 225, 228, 255, 290, 297, 350, 366, 373, 414, 420, 516, 582, 599, 601, 634, 642, 655, 657, 665, 667, 689, 690, 732, 737, 755, 763, 772, 860, 862, 943, 964, 1122, 1123, 1609, 1611, 1644, 1657, 1664, 1672, 1804, 1838, 3252, 3259, 3452, 3466, 3480, 3484, 3676, 3692], "highest_polar_longitudinal_frequency_cm-1": 3695}, "structure": {"cell": {"a": 8.705, "b": 13.461, "c": 6.577, "beta": 99.26}, "sites": [["Co", "4c", 0.25, 0.25, 0], ["H", "8f", 0.1012, 0.2498, 0.6089], ["H", "8f", 0.1374, 0.125, 0.2468], ["H", "8f", 0.1497, 0.0653, 0.0495], ["H", "8f", 0.2027, 0.1517, 0.6238], ["C", "8f", 0.0252, 0.425, 0.9968], ["C", "8f", 0.1168, 0.483, 0.5028], ["O", "8f", 0.0501, 0.3336, 0.9931], ["O", "8f", 0.1205, 0.1312, 0.0979], ["O", "8f", 0.1858, 0.2139, 0.6938], ["O", "8f", 0.2568, 0.4607, 0.5048]], "relaxed_in": "r²SCAN+U+rVV10 (U = 2.3 eV on Co)", "starting_structure": "a measured one from the Crystallography Open Database"}, "ground_state": {"method": "r²SCAN+U+rVV10", "program": "dft", "energy_above_hull_meV_per_atom": 148, "magnetic_order": "antiferromagnetic", "kind_of_order_is_decided_in_this_method": false}, "notes_on_the_results": {"notes": ["Of the 3.59 that the ions add to the mean permittivity, 1.21 comes from the vibration at 62 cm⁻¹ (kinetic energy 64% O, 15% Co and 12% C). The polar vibrations' mean frequency, weighted by what each adds and taken over inverse squares, is 100 cm⁻¹.", "The lowest optical vibration's kinetic energy is 51% O, 30% Co and 17% C, and the highest one's 94% H.", "The structure's symmetry forbids piezoelectricity.", "For comparison, the crystal was relaxed again and calculated wholly in PBEsol, with a U of 3.32 eV on Co, without dispersion forces. Its volume there is 6.0% larger. Its gap on the k-mesh is then 2.50 eV. That gives a mean electronic permittivity of 2.73 and a static one of 5.00, with the lowest vibration at 58 cm⁻¹. That relaxation, and any run in PBEsol with phonons or Berry phases, count in this record's times, but not in its values.", "The remaining notes are on the crystal's structure and ground state.", "The magnetic order is undecided, since the lowest states are too close to rank with confidence.", "The gap depends on the order: in r²SCAN+U+rVV10 and on the same k-points, another state, with a net moment of 3.0 μB per formula unit, has a gap that is 0.09 eV narrower."]}, "run_times": {"this_property": ["r²SCAN+U+rVV10 finite-difference Γ-point phonons with their ground state (42 atoms, 36 k-points, spin-polarised): 80 min on 16 vCPUs (Intel Xeon).", "r²SCAN+U+rVV10 single point with Berry-phase polarisation, 64 runs (42 atoms, 80 k-points, spin-polarised): 32 s to 1.7 min each on 16 vCPUs, summing to 69 min.", "HSE06 single point (42 atoms, 12 k-points, spin-polarised): 51 s on 16 vCPUs (Intel Xeon).", "HSE06 DFPT permittivity and Born charges with their ground state (42 atoms, 12 k-points, further k-points of its own for the field's response, spin-polarised): 19 min on 32 vCPUs (Intel Xeon).", "PBEsol+U single point, 2 runs (42 atoms, 24 k-points, spin-polarised): 9 to 12 s each on 16 vCPUs.", "PBEsol+U search for the lowest filling of the orbitals (42 atoms, 8 k-points, spin-polarised, light settings): 2.6 min on 4 vCPUs (Intel Xeon).", "PBEsol+U relaxation, 3 runs (42 atoms, spin-polarised): from 16 s (24 k-points, 2 steps) to 82 s (24 k-points, 13 steps) on 16 vCPUs (Intel Xeon), summing to 2.4 min.", "PBEsol+U single point with band energies, 2 runs (42 atoms, 96 k-points, spin-polarised): 50 s (bands at 112 k-points) and 2.2 min (bands at 108 k-points) on 16 vCPUs (Intel Xeon).", "PBEsol+U DFPT Γ-point phonons, permittivity and Born charges with their ground state (42 atoms, 40 k-points, further k-points of its own for the field's response, spin-polarised): 12 min on 16 vCPUs (Intel Xeon).", "Together these used 55 vCPU-hours."]}}